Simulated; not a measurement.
{"formula": "CaMoO4", "space_group": "I4_1/a", "property": "the optical frequencies, with the atoms that move in each", "method": {"name": "lattice dynamics at Γ, starting from the crystal as relaxed in revPBE", "program": "our DFT code", "run_in": "revPBE", "as_run": ["Our DFT code calculated the vibrations at Γ by perturbation theory in revPBE, for the relaxed crystal."], "in_general": "The harmonic frequencies at the zone centre of the primitive cell are calculated in the ground state's own method and magnetic order, for a metal or an insulator. They leave out the longitudinal shift, anharmonicity and the rest of the zone, so they can't show that a crystal is stable. Against 15 or more crystals' measurements, r²SCAN's and HSE06's highest frequency was typically 2 or 3% off, more if soft. Our DFT code gives the force constants, or VASP the forces on displaced atoms, from which our own scripts take them. The scripts impose the crystal's symmetry and the acoustic sum rule, and find the modes."}, "notes": ["Our DFT code calculated the vibrations at Γ by perturbation theory in revPBE, for the relaxed crystal."], "structure": {"origin_choice": 2, "cell": {"a": 5.343, "c": 11.781}, "sites": [["Ca", "4a", 0, 0.25, 0.125], ["Mo", "4b", 0, 0.25, 0.625], ["O", "16f", 0.1417, 0.0067, 0.7074]], "relaxed_in": "revPBE", "starting_structure": "a measured one from the Crystallography Open Database"}, "values": {"lowest_optical_vibration_at_Γ_in_cm⁻¹": 111, "highest_vibration_at_Γ_without_the_longitudinal_shift_in_cm⁻¹": 857}, "notes_on_the_results": {"notes": ["Optical vibrations at Γ in cm⁻¹, each with the element that has the largest share of its kinetic energy: 111 (74% Mo), 127 (×2, 54% Mo), 141 (×2, 89% O), 145 (78% Ca), 151 (×2, 83% Ca), 155 (×2, 74% Ca), 166 (97% Ca), 183 (100% O), 228 (×2, 94% O), 247 (84% O), 254 (100% O), 294 (×2, 83% O), 300 (99% O), 302 (100% O), 371 (95% O), 375 (×2, 92% O), 388 (100% O), 396 (98% O), 750 (82% O), 764 (×2, 78% O), 767 (×2, 77% O), 817 (78% O), 855 (100% O), 857 (100% O). In a polar crystal these are the transverse frequencies.", "Each element's frequency in cm⁻¹, if one of its atoms moved in every primitive cell, all in step, with the other atoms held, as a root mean square over sites and directions: Ca 153, Mo 383 and O 483. The root mean square of all the frequencies at Γ, with the three acoustic ones as zero, is 429 cm⁻¹."]}, "run_times": {"this_calculation": ["Our DFT code, revPBE DFPT Γ-point phonons with their ground state (12 atoms, 75 k-points): 23 s on 16 vCPUs (Intel Xeon)."]}}